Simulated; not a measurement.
{"material": "amorphous Zr₀.₈Ta₀.₂O₂.₁ on monolayer WSe₂", "family": "amorphous insulators on monolayer channels", "design": {"channel": "WSe2", "host": "Zr", "guest": "Ta", "share": 0.2, "nitrogen": 0}, "what": "one cell of amorphous Zr₀.₈Ta₀.₂O₂.₁", "formula": "Ta6Zr24O63", "method": "Quenched from the melt with the learned potential PET-MAD, which also gave the vibrations, and relaxed with its cell in r²SCAN (our DFT code). The gap with vibrations is from one snapshot, so its difference from the gap at rest is noisy. A gap is at Γ. It passes over one filled level for every 20 anions, and up to as many empty ones that are spread over fewer than ten atoms. The optical permittivity is from r²SCAN in VASP.", "check_against_measurements": {"summary": "This method failed its check, against 20 barriers for holes by photoemission on MoS₂ and WS₂ of one or more layers. A change of insulator was 1.31 eV off (root mean square), where 0.5 was allowed and predicting no change gives 1.28. The values were 1.0 eV off, and the worst, one each of TiO₂ and ZnO, 2.5 eV. Three changes of channel on silica were 0.95 eV off, against 0.57. Six conduction edges by internal photoemission were from 0.4 eV too low to 1.4 eV too high. These figures are from before hydrogen was tethered to the anions in the melt. The channel's gap, which the barrier for electrons subtracts, is unchecked, as are the density, the permittivity and the bonds.", "properties": {}}, "caveats": ["By our own rule, a cell is partly crystallised if its cations' strongest Bragg peak is over half a perfect crystal's. Glassy ones have 0.15 to 0.4 of it, and some lie between.", "The hybrid's gaps of these glasses can miss those of real films by about 2 eV either way. Silica's is 9.9 eV against a measured 8.9 (Afanas'ev and Stesmans, 2000)."], "quench_ps": 13.8, "partly_crystallised": false, "density_g_cm3": 5.814, "optical_permittivity_zz": 4.451, "gap_ev": {"r2scan": 4.215, "hse06": 5.296, "dielectric_dependent_pbe0": 5.828, "dielectric_dependent_pbe0_with_vibrations": 5.767}, "cations": {"Ta": {"anions_around": 6.0, "median_bond_angstrom": 1.991}, "Zr": {"anions_around": 6.542, "median_bond_angstrom": 2.127}}, "largest_force_left_ev_angstrom": 0.051, "structure_from_learned_potential": {"lattice_angstrom": [[10.819, 0.0, 0.0], [0.0, 10.819, 0.0], [0.0, 0.0, 10.819]], "sites_fractional": [["O", 0.6247, 0.1708, 0.884], ["O", 0.6899, 0.9163, 0.9655], ["O", 0.3227, 0.667, 0.4793], ["Zr", 0.2791, 0.4999, 0.5482], ["O", 0.1974, 0.9297, 0.1105], ["Zr", 0.542, 0.1206, 0.2718], ["Zr", 0.5493, 0.7461, 0.713], ["Zr", 0.2024, 0.016, 0.2769], ["O", 0.8967, 0.8584, 0.1158], ["O", 0.422, 0.7681, 0.0561], ["O", 0.2781, 0.5675, 0.1735], ["O", 0.596, 0.2192, 0.106], ["O", 0.6442, 0.7217, 0.1179], ["Zr", 0.5388, 0.3582, 0.9683], ["Zr", 0.776, 0.5038, 0.8409], ["O", 0.1198, 0.1956, 0.3422], ["O", 0.643, 0.6569, 0.5663], ["O", 0.0033, 0.6192, 0.2152], ["O", 0.8294, 0.2194, 0.0982], ["Zr", 0.7713, 0.2269, 0.4663], ["Zr", 0.6391, 0.0035, 0.6061], ["O", 0.5237, 0.932, 0.763], ["O", 0.779, 0.9307, 0.4841], ["O", 0.8233, 0.7628, 0.3392], ["O", 0.3929, 0.6733, 0.7475], ["O", 0.7381, 0.8521, 0.6986], ["O", 0.8809, 0.3611, 0.7938], ["Zr", 0.2964, 0.5474, 0.8418], ["O", 0.7585, 0.1446, 0.6435], ["O", 0.3622, 0.1155, 0.2666], ["Ta", 0.5509, 0.8733, 0.0972], ["O", 0.0914, 0.1503, 0.9833], ["O", 0.6572, 0.6687, 0.8402], ["O", 0.8456, 0.5636, 0.4798], ["O", 0.0012, 0.7702, 0.5703], ["Zr", 0.1272, 0.537, 0.0851], ["O", 0.1945, 0.4095, 0.9505], ["O", 0.5, 0.1525, 0.676], ["O", 0.9885, 0.0173, 0.6671], ["O", 0.9514, 0.2484, 0.5446], ["Zr", 0.457, 0.6008, 0.1407], ["O", 0.3522, 0.4154, 0.7183], ["O", 0.1503, 0.6458, 0.923], ["O", 0.6031, 0.4145, 0.7901], ["Zr", 0.5129, 0.3397, 0.6446], ["Zr", 0.807, 0.7938, 0.8752], ["Zr", 0.2061, 0.2362, 0.8729], ["O", 0.5113, 0.8584, 0.5368], ["O", 0.8637, 0.0805, 0.9022], ["O", 0.1147, 0.4418, 0.4573], ["Ta", 0.4523, 0.0764, 0.8422], ["Zr", 0.0672, 0.7091, 0.7519], ["O", 0.609, 0.1003, 0.4482], ["Zr", 0.9174, 0.1901, 0.738], ["Zr", 0.8779, 0.9424, 0.3042], ["Ta", 0.7217, 0.0976, 0.008], ["O", 0.1966, 0.0748, 0.5313], ["O", 0.632, 0.2934, 0.3329], ["Zr", 0.8188, 0.7514, 0.5425], ["O", 0.8548, 0.6325, 0.9798], ["Ta", 0.0959, 0.9322, 0.572], ["Zr", 0.6421, 0.5238, 0.4372], ["O", 0.8497, 0.1234, 0.3326], ["Zr", 0.9802, 0.2245, 0.2131], ["Ta", 0.1368, 0.2392, 0.5169], ["Zr", 0.0483, 0.9659, 0.0172], ["Zr", 0.9674, 0.4999, 0.3585], ["O", 0.8819, 0.653, 0.742], ["O", 0.1852, 0.8433, 0.6901], ["O", 0.5021, 0.9001, 0.2669], ["O", 0.1125, 0.2427, 0.7116], ["Zr", 0.7189, 0.3616, 0.183], ["O", 0.284, 0.062, 0.8271], ["O", 0.0485, 0.392, 0.1729], ["Zr", 0.8253, 0.6863, 0.1626], ["O", 0.6827, 0.377, 0.5526], ["O", 0.75, 0.5335, 0.2615], ["O", 0.2948, 0.3064, 0.5232], ["O", 0.0437, 0.9355, 0.3924], ["Ta", 0.4234, 0.788, 0.4057], ["O", 0.1681, 0.565, 0.6877], ["O", 0.7209, 0.4218, 0.9986], ["O", 0.3983, 0.2475, 0.9066], ["O", 0.282, 0.8817, 0.3767], ["O", 0.4722, 0.4676, 0.5074], ["O", 0.9903, 0.8441, 0.8755], ["O", 0.013, 0.0429, 0.1871], ["O", 0.8705, 0.3442, 0.3257], ["O", 0.5418, 0.4377, 0.1517], ["O", 0.4368, 0.5184, 0.9629], ["O", 0.4791, 0.0137, 0.0089], ["O", 0.5113, 0.6501, 0.3242], ["O", 0.6822, 0.012, 0.1745]]}, "structure_after_r2scan": {"lattice_angstrom": [[10.487, -0.253, 0.111], [-0.253, 11.067, -0.218], [0.111, -0.218, 10.551]], "sites_fractional": [["O", 0.6182, 0.1474, 0.8767], ["O", 0.6811, 0.9062, 0.9526], ["O", 0.2893, 0.6514, 0.4628], ["Zr", 0.2872, 0.505, 0.5694], ["O", 0.2148, 0.9412, 0.1018], ["Zr", 0.5427, 0.1251, 0.2709], ["Zr", 0.5604, 0.7486, 0.7453], ["Zr", 0.1925, 0.0147, 0.28], ["O", 0.8615, 0.8424, 0.1087], ["O", 0.4458, 0.7532, 0.9399], ["O", 0.2794, 0.5988, 0.1584], ["O", 0.5962, 0.2133, 0.1013], ["O", 0.6286, 0.7084, 0.1081], ["Zr", 0.5393, 0.3563, 0.9724], ["Zr", 0.7925, 0.5005, 0.8446], ["O", 0.1223, 0.2001, 0.3291], ["O", 0.6526, 0.6599, 0.5847], ["O", 0.0006, 0.6333, 0.2381], ["O", 0.8277, 0.2167, 0.092], ["Zr", 0.7709, 0.2238, 0.466], ["Zr", 0.6315, 0.9946, 0.6012], ["O", 0.5016, 0.9325, 0.7551], ["O", 0.7757, 0.9364, 0.4841], ["O", 0.8077, 0.7679, 0.3432], ["O", 0.4092, 0.6401, 0.7048], ["O", 0.7342, 0.8553, 0.7032], ["O", 0.8886, 0.3557, 0.7982], ["Zr", 0.3174, 0.5801, 0.8619], ["O", 0.7523, 0.1427, 0.645], ["O", 0.3622, 0.1038, 0.2727], ["Ta", 0.5272, 0.855, 0.063], ["O", 0.0982, 0.1986, 0.0044], ["O", 0.6771, 0.6616, 0.8534], ["O", 0.8554, 0.5728, 0.482], ["O", 0.0103, 0.7786, 0.5713], ["Zr", 0.1096, 0.5708, 0.0839], ["O", 0.1835, 0.446, 0.9484], ["O", 0.4709, 0.1524, 0.6831], ["O", 0.0086, 0.0219, 0.6645], ["O", 0.9541, 0.2403, 0.5417], ["Zr", 0.4702, 0.5888, 0.159], ["O", 0.348, 0.4093, 0.7525], ["O", 0.1673, 0.68, 0.9298], ["O", 0.6113, 0.4034, 0.796], ["Zr", 0.5033, 0.3346, 0.6479], ["Zr", 0.829, 0.7882, 0.9075], ["Zr", 0.213, 0.2842, 0.8714], ["O", 0.5057, 0.8469, 0.5205], ["O", 0.8668, 0.0781, 0.8977], ["O", 0.1218, 0.4307, 0.4691], ["Ta", 0.4296, 0.0711, 0.8412], ["Zr", 0.086, 0.7238, 0.7522], ["O", 0.6021, 0.0956, 0.4489], ["Zr", 0.9184, 0.1837, 0.7358], ["Zr", 0.8652, 0.946, 0.2904], ["Ta", 0.715, 0.0881, 0.0025], ["O", 0.2046, 0.0845, 0.5094], ["O", 0.6263, 0.288, 0.3372], ["Zr", 0.8203, 0.7631, 0.5448], ["O", 0.89, 0.6211, 0.9968], ["Ta", 0.1154, 0.9337, 0.561], ["Zr", 0.6489, 0.5259, 0.454], ["O", 0.8401, 0.1221, 0.3172], ["Zr", 0.9952, 0.2295, 0.1878], ["Ta", 0.1428, 0.244, 0.512], ["Zr", 0.0996, 0.003, 0.983], ["Zr", 0.9821, 0.4964, 0.3641], ["O", 0.8992, 0.6597, 0.7584], ["O", 0.2102, 0.8549, 0.6791], ["O", 0.4393, 0.8189, 0.2195], ["O", 0.1186, 0.2468, 0.7098], ["Zr", 0.7223, 0.3548, 0.1873], ["O", 0.2483, 0.0594, 0.8538], ["O", 0.0482, 0.4127, 0.1749], ["Zr", 0.8122, 0.675, 0.1768], ["O", 0.6849, 0.3726, 0.556], ["O", 0.7408, 0.5258, 0.2692], ["O", 0.3083, 0.3117, 0.5366], ["O", 0.0302, 0.9402, 0.3851], ["Ta", 0.3998, 0.7731, 0.4007], ["O", 0.1711, 0.5693, 0.7093], ["O", 0.7264, 0.4274, 0.009], ["O", 0.3911, 0.2392, 0.924], ["O", 0.2626, 0.8829, 0.3978], ["O", 0.4765, 0.4718, 0.5275], ["O", 0.009, 0.861, 0.8794], ["O", 0.0137, 0.0406, 0.1633], ["O", 0.8741, 0.3425, 0.3253], ["O", 0.529, 0.4221, 0.1653], ["O", 0.4502, 0.5133, 0.9725], ["O", 0.462, 0.0028, 0.0061], ["O", 0.515, 0.6348, 0.3457], ["O", 0.6533, 0.9965, 0.1705]]}, "run_times": ["r²SCAN and HSE06 on the channel in our DFT code, 2 runs (3 to 12 atoms): 24 to 45 s each on 16 vCPUs (AMD EPYC, Intel Xeon).", "melt, quench and vibrations of the glass with PET-MAD, 6 runs (93 atoms): 1,764 to 1,951 s each on 4 vCPUs (AMD EPYC).", "r²SCAN relaxation of the glass in our DFT code, 6 runs (93 atoms): 109 to 373 s each on 16 vCPUs (AMD EPYC, Intel Xeon).", "levels of the glass in our DFT code, once with HSE06 and twice with dielectric-dependent PBE0, 6 runs (93 atoms): 173 to 375 s each on 16 vCPUs (AMD EPYC).", "melt and quench of the film with PET-MAD, 16 runs (136 atoms): 1,748 to 2,314 s each on 4 vCPUs (AMD EPYC).", "relaxation of the sheet on the film with PET-MAD and D3, 16 runs (172 atoms): 433 to 1,012 s each on 4 vCPUs (AMD EPYC).", "r²SCAN+rVV10 relaxation of the stack in our DFT code, 16 runs (172 atoms): 80 to 228 s each on 16 vCPUs (AMD EPYC, Intel Xeon)."]}